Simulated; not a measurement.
{"formula": "Au2ZnAl", "space_group": "P4mm", "property": "Mössbauer parameters", "of": {"nucleus": "197Au"}, "method": {"name": "r²SCAN", "program": "dft", "known_error": "Those of linear gold(I) were 11 to 38% too small, and those of square-planar gold(III) up to 1.9 mm/s off, most of all where the measured one is near zero."}, "notes": ["Spin–orbit coupling is left out, which can move the gradients at and beside Au. In our tests it moved some heavy elements' by next to nothing, and Bi's in Bi₂Se₃ by over half.", "The line was fitted to shifts from −1.47 to +2.45 mm/s, so one outside that range may be further off."], "structure": {"cell": {"a": 3.504, "c": 5.341}, "sites": [["Au", "1a", 0, 0, 0], ["Au", "1b", 0.5, 0.5, 0.3267], ["Zn", "1a", 0, 0, 0.5117], ["Al", "1b", 0.5, 0.5, 0.8123]], "relaxed_in": "r²SCAN", "starting_structure": "a calculated one from the Alexandria database"}, "values": {"sites": {"Au1": {"isomer_shift_mm_per_s": null, "quadrupole_splitting_mm_per_s": -1.7, "Vzz_1e21_V_per_m2": -16.0, "asymmetry": 0, "Vzz_axis": "along c (towards a neighbouring Zn)"}, "Au2": {"isomer_shift_mm_per_s": null, "quadrupole_splitting_mm_per_s": -1.58, "Vzz_1e21_V_per_m2": -14.9, "asymmetry": 0, "Vzz_axis": "along c (towards a neighbouring Al)"}}}, "ground_state": {"method": "r²SCAN", "program": "dft", "energy_above_hull_meV_per_atom": 11, "magnetic_order": "none"}, "notes_on_the_results": {"notes": ["The parameters are for atoms at rest. Velocities are for the γ ray of 77.3 keV. The splitting has the sign of eQVzz, for the ground level's tabulated quadrupole moment Q of +547 mb (Stone, IAEA, INDC(NDS)-0833, 2021). A site's number counts its element's sites in the structure's order.", "At Au1 the isomer shift comes out as +3.65 mm/s.", "At Au2 the isomer shift comes out as +2.93 mm/s.", "By Löwdin's projections in the DFT code, Au1's d orbitals hold 9.65 electrons, and dxy + dx²−y² − (dxz + dyz)/2 − dz² is −0.02, with z along the axis of Vzz; Au2's d orbitals hold 9.72 electrons, and dxy + dx²−y² − (dxz + dyz)/2 − dz² is +0.07, with z along the axis of Vzz. These counts move charge from anions to cations, so they compare only between sites with like neighbours, and to about 0.03 electron. A positive imbalance makes Vzz more positive, but uneven p orbitals, which aren't counted, often outweigh it.", "The isomer shift is against a source in Pt, from the density at the nucleus by a straight line that is fitted to the measured shifts of 12 sites. It misses those by nearly a fifth of their range, so the shift isn't given as a value."]}, "run_times": {"this_property": ["r²SCAN single point with electric field gradients (4 atoms, 15,360 k-points): 76 s on 4 vCPUs (Intel Xeon).", "r²SCAN single point with electric field gradients on a coarser k-mesh as a check (4 atoms, 5,780 k-points): 23 s on 4 vCPUs (Intel Xeon).", "r²SCAN single point (4 atoms, 3,136 k-points): 26 s on 4 vCPUs (AMD EPYC).", "Together these used 8.3 vCPU-minutes."]}}